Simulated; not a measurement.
{"formula": "CaFeO(AsO4)", "space_group": "P2_12_12_1", "property": "electric field gradients and quadrupole couplings", "method": {"name": "r²SCAN+U (U = 2.5 eV on Fe)", "program": "dft", "known_error": "In our tests on 74 crystals, none a known magnet or with a U, 83 quadrupole couplings lay typically 10% from the measured ones, but small ones can be far off, and in four salts with nearly degenerate d orbitals Fe's Mössbauer splittings were mostly 1.6 to 3 times too large."}, "notes": ["The gradients are for atoms at rest. Vzz is the tensor's principal value of largest size. A coupling is the size of eQVzz/h, for the isotope's tabulated quadrupole moment Q (Stone, IAEA, INDC(NDS)-0833, 2021). A site's number counts its element's sites in the structure's order.", "The gradients are those of the magnetic state, whose order, uneven filling of the orbitals or slight distortion can give a site a gradient or an asymmetry that the structure's symmetry forbids. Where it makes a site's atoms differ, the largest is given. An NQR line leaves out the hyperfine field of that order, which would split it.", "The remaining notes are on the crystal's structure and ground state.", "In our tests on oxides, the gap in r²SCAN with a U missed measured ones by 0.5 eV on average, and was about as often too wide as too narrow.", "r²SCAN+U can choose the wrong magnetic order, or give one to a crystal that really has none."], "caution": "Some of these results are doubtful; see the notes after them.", "values": {"sites": {"Ca": {"Vzz_1e21_V_per_m2": -4.16, "asymmetry": 0.65, "isotope": "43Ca", "quadrupole_coupling_size_MHz": 4.1, "highest_NQR_line_MHz": 0.84}, "Fe": {"Vzz_1e21_V_per_m2": -17.8, "asymmetry": 0.04}, "As": {"Vzz_1e21_V_per_m2": 5.23, "asymmetry": 0.95, "Vzz_axis": "towards a neighbouring O", "isotope": "75As", "quadrupole_coupling_size_MHz": 39.3, "highest_NQR_line_MHz": 22.4}, "O1": {"Vzz_1e21_V_per_m2": -2.86, "asymmetry": 0.73, "isotope": "17O", "quadrupole_coupling_size_MHz": 1.77, "highest_NQR_line_MHz": 0.489}, "O2": {"Vzz_1e21_V_per_m2": 11.8, "asymmetry": 0.25, "isotope": "17O", "quadrupole_coupling_size_MHz": 7.29, "highest_NQR_line_MHz": 2.16}, "O3": {"Vzz_1e21_V_per_m2": 12.6, "asymmetry": 0.11, "isotope": "17O", "quadrupole_coupling_size_MHz": 7.8, "highest_NQR_line_MHz": 2.33}, "O4": {"Vzz_1e21_V_per_m2": 12.8, "asymmetry": 0.17, "isotope": "17O", "quadrupole_coupling_size_MHz": 7.95, "highest_NQR_line_MHz": 2.37}, "O5": {"Vzz_1e21_V_per_m2": 12.5, "asymmetry": 0.42, "isotope": "17O", "quadrupole_coupling_size_MHz": 7.77, "highest_NQR_line_MHz": 2.26}}}, "structure": {"cell": {"a": 5.905, "b": 7.614, "c": 8.938}, "sites": [["Ca", "4a", 0.0207, 0.1573, 0.1648], ["Fe", "4a", 0.247, 0.2601, 0.5072], ["As", "4a", 0.0218, 0.6017, 0.6943], ["O", "4a", 0.0097, 0.136, 0.4178], ["O", "4a", 0.0092, 0.9237, 0.9215], ["O", "4a", 0.099, 0.7645, 0.5785], ["O", "4a", 0.231, 0.1332, 0.7194], ["O", "4a", 0.2423, 0.577, 0.8137]], "relaxed_in": "r²SCAN+U (U = 2.5 eV on Fe)", "starting_structure": "a calculated one from the Materials Project"}, "ground_state": {"method": "r²SCAN+U", "program": "dft", "energy_above_hull_meV_per_atom": 49, "magnetic_order": "antiferromagnetic"}, "notes_on_the_results": {"notes": ["By Löwdin's projections, As's p orbital along the axis of Vzz holds 0.67 electrons, and the two across it 0.67 each on average. These counts move charge from anions to cations, so they compare only between sites with like neighbours, and to about 0.03 electron. In our tests an imbalance of under 0.2 electron followed the gradient poorly.", "Where the asymmetry is near 1, Vzz's sign and axis say little."]}, "run_times": {"this_property": ["r²SCAN+U single point with electric field gradients (32 atoms, 120 k-points, spin-polarised): 2.1 min on 16 vCPUs (AMD EPYC).", "r²SCAN+U single point (32 atoms, 120 k-points, spin-polarised): 2.3 min on 16 vCPUs (AMD EPYC).", "Together these used 71 vCPU-minutes."]}}